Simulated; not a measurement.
{"formula": "CaIn2As2", "space_group": "R-3m", "property": "surface energy and band edges", "of": {"face": "(0 0 0 1)", "termination": "In, with As at 1.22 Å beneath it as cut"}, "method": {"name": "r²SCAN+rVV10 on a slab, with HSE06 for the band edges that are marked so", "program": "dft", "known_error": "In our tests on ten faces, ionisation energies were on average 0.4 eV off in HSE06 and 0.8 in r²SCAN, and up to 1.1 and 1.7 too low (MgO), and seven faces' affinities 0.3 and 0.4 eV off on average, and up to 0.9 and 1.2; the surface energy is untested."}, "notes": ["The band edges are the crystal's own, and leave out the face's states in the gap.", "The cut breaks 6.7 In–In (2.78 Å) bonds per nm², for the two new faces together.", "The slab is bare and stoichiometric. A learned potential (PET-OMat) chose its cut and starting positions, from which r²SCAN+rVV10 relaxed it, with its middle held. A reconstruction may have been missed."], "caution": "The crystal's structure or ground state is in some doubt; see the notes after the results.", "values": {"surface_energy_J_per_m2": 1.01, "ionisation_energy_eV": 4.16, "electron_affinity_eV": 3.87, "ionisation_energy_hse06_eV": 4.16, "electron_affinity_hse06_eV": 3.68, "gap_at_face_eV": 0.1, "empty_surface_states_below_conduction_bottom_eV": 0.2, "tensile_surface_stress_averaged_over_directions_N_per_m": -0.7, "outer_atoms_move_out_from_slab_middle_A": {"In": {"least": -0.6, "greatest": 0.66}}}, "structure": {"cell": {"a": 4.161, "c": 26.511}, "sites": [["Ca", "3a", 0, 0, 0], ["In", "6c", 0, 0, 0.4476], ["As", "6c", 0, 0, 0.265]], "relaxed_in": "r²SCAN+rVV10", "starting_structure": "a calculated one from the Alexandria database", "slab": {"atoms": 30, "thickness_A": 26.5, "surface_cell": {"a": 4.16, "b": 7.21, "gamma": 90.0}}}, "ground_state": {"method": "r²SCAN+rVV10", "program": "dft", "energy_above_hull_meV_per_atom": 0, "magnetic_order": "none"}, "notes_on_the_results": {"notes": ["Relaxing doubles the face's cell.", "The remaining notes are on the crystal's structure and ground state.", "In r²SCAN+rVV10, a gap as narrow as this crystal's is often half the real one, or less."]}, "run_times": {"this_property": ["The learned potential PET-OMat, first guess at the structure, which DFT may not use (5 atoms): 6 s on 4 vCPUs (AMD EPYC).", "The learned potential PET-OMat, screening and relaxations of candidate slabs, 3 runs (at most 128 atoms): from 20 s (1 face) to 2.8 min (12 faces) on 16 vCPUs, summing to 3.9 min.", "r²SCAN+rVV10 relaxation in a fixed cell, 9 runs (cell with vacuum): from 26 s (20 atoms, 36 k-points, 2 steps) to 74 s (60 atoms, 9 k-points, 5 steps) on 16 vCPUs (AMD EPYC), summing to 6.2 min.", "r²SCAN+rVV10 single point, 11 runs: from 9 s (10 atoms, 160 k-points) to 80 s (60 atoms, 16 k-points, cell with vacuum) on 16 vCPUs (AMD EPYC), summing to 6.0 min.", "r²SCAN+rVV10 single point, 5 runs: from 14 s (5 atoms, 231 k-points) to 59 s (5 atoms, 1,482 k-points) on 4 vCPUs (AMD EPYC), summing to 2.6 min.", "r²SCAN+rVV10 single point with band energies, 3 runs (cell with vacuum): from 44 s (30 atoms, 28 k-points, bands at 26 k-points) to 1.8 min (60 atoms, 16 k-points, bands at 17 k-points) on 16 vCPUs (AMD EPYC), summing to 3.5 min.", "r²SCAN+rVV10 single point with band energies, 2 runs (5 atoms, bands at 1 k-point): 5 s (121 k-points) and 6 s (196 k-points) on 4 vCPUs (AMD EPYC).", "HSE06 single point with band energies, 2 runs (5 atoms, 121 k-points, bands at 3 k-points): 20 to 21 s each on 16 vCPUs (AMD EPYC).", "HSE06 single point, 4 runs (cell with vacuum): from 45 s (20 atoms, 12 k-points) to 89 s (40 atoms, 4 k-points) on 16 vCPUs (AMD EPYC), summing to 4.7 min.", "Together these used 6.9 vCPU-hours.", "These runs were for 4 cuts of its faces together."]}}